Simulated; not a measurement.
{"formula": "Ag2SnTe2Se", "space_group": "Cmc2_1", "property": "point defect", "of": {"defect": "V on Sn's site"}, "method": {"name": "HSE06 supercell at one k-point, with the atoms held where r²SCAN+rVV10 left them after a search in PBEsol, and corrected for its size", "program": "VASP 6.6.1, with our DFT code for the band gap and the permittivities, and pydefect 0.10.1 for the correction", "known_error": "Twelve levels of V to Ni in five semiconductors, none an oxide or halide, lay 0.2 eV too near the valence band on average and up to 0.75."}, "notes": ["Only the nearest neighbours are listed, so longer bonds may be left out.", "The remaining notes are on the crystal's structure and ground state.", "The ground state's two gaps alone don't show whether spin–orbit coupling has inverted the bands.", "r²SCAN+rVV10 puts Cu's and Ag's filled d levels too high, so such a compound's gap is typically 0.6 to 1.1 eV too narrow, and can close."], "caution": "Some of these results are doubtful; see the notes after them.", "values": {"host_band_gap_eV": 0.54, "stable_charges": [0, -1], "transition_levels": [{"charges": "0/-1", "above_valence_band_eV": 0.14, "below_conduction_band_eV": 0.4}]}, "structure": {"cell": {"a": 13.449, "b": 7.629, "c": 7.246}, "sites": [["Ag", "8b", 0.1559, 0.1683, 0], ["Sn", "4a", 0, 0.3402, 0.494], ["Te", "8b", 0.1681, 0.1746, 0.379], ["Se", "4a", 0, 0.3385, 0.8631]], "relaxed_in": "r²SCAN+rVV10", "starting_structure": "a calculated one from the Alexandria database"}, "ground_state": {"method": "r²SCAN+rVV10", "program": "our DFT code", "energy_above_hull_meV_per_atom": 58, "magnetic_order": "none"}, "notes_on_the_results": {"notes": ["Charges from +1 to −1 were calculated, in a supercell of 48 atoms whose images lie 10.5 Å apart. There, at one mean-value k-point, away from Γ, VASP relaxed 17 defect structures with PBEsol, and then, with r²SCAN+rVV10, the best at each charge that the defect held. A relaxation stops, often at its first step in the second functional, once it is predicted to gain under 4 meV more in the first or 8 meV in the second, and that gain is counted. One that runs out of steps may have up to 50 meV left. The size correction (after Kumagai and Oba) uses a static permittivity of 12.0 to 14.3 by axis, from our DFT code's perturbation theory with r²SCAN. That functional gives this crystal a direct gap of only 0.20 eV, so the permittivity is a rough one, from a coarse k-mesh that avoids the points of high symmetry.", "VASP then ran HSE06 on four of the defect's structures and on the perfect cell, with the atoms held. Those are the states that were stable in r²SCAN or might become so, with any other spin that lay lowest in PBEsol but that neither of the two could hold, and the hybrid hasn't tested any other charge. The valence-band top is the perfect cell's highest level, moved by r²SCAN's step from its k-point to the true top, and the gap of 0.5 eV is HSE06's by our DFT code. These values leave out spin–orbit coupling, which narrows the ground state's gap by 0.09 eV.", "As the Fermi level rises through the gap, the defect's charge goes from 0 to −1. (0/−1) lies 0.14 eV above the valence-band top and 0.40 eV below the conduction-band bottom. No positive state was found to be stable in the gap.", "Counting from the valence-band top, the study from r²SCAN+rVV10's energies, in the same gap, has (0/−1) at 0.49 eV.", "At a charge of 0, with one unpaired electron and 69% of the atoms' spin on one V, it has 2 Se at 2.43 Å and 2 Te at 2.55 Å, where Sn had 2 Se at 2.63 to 2.67 Å and 2 Te at 2.72 Å. At a charge of −1, with two unpaired electrons and 88% of the atoms' spin on one V, it has 2 Se at 2.45 to 2.48 Å and 2 Te at 2.61 Å, where Sn had 2 Se at 2.63 to 2.67 Å and 2 Te at 2.72 Å.", "At a charge of 0, HSE06 leaves a force of 0.7 eV/Å, net of any in the perfect cell, on an atom, so that state might gain up to some tenths of an eV by relaxing.", "Where V has a partly filled d or f shell, its levels are less sure, since its structures and spins come from semilocal functionals, and a hybrid too can misplace such a shell. Not every starting structure settled in the search for a distortion that traps an electron at a charge of +1, so a lower state at a charge of 0 may have been missed."]}, "run_times": {"this_property": ["Our DFT code, r²SCAN single point, 2 runs (12 atoms): 32 s (36 k-points) and 43 s (5×5×5 k-mesh) on 4 vCPUs (Intel Xeon).", "Our DFT code, r²SCAN single point with band energies, 2 runs (12 atoms, 72 k-points): 37 s (bands at 11 k-points) and 3.5 min (bands at 76 k-points) on 4 vCPUs.", "Our DFT code, HSE06 single point with band energies, 2 runs (12 atoms, 48 k-points): 4.6 min (bands at 2 k-points) and 5.1 min (bands at 4 k-points) on 16 vCPUs (AMD EPYC).", "Our DFT code, HSE06 single point (12 atoms, 48 k-points): 3.4 min on 16 vCPUs (AMD EPYC).", "Our DFT code, r²SCAN single point with band energies (12 atoms, 64 k-points, bands at 4 k-points): 21 s on 4 vCPUs (AMD EPYC).", "Our DFT code, r²SCAN DFPT permittivity and Born charges with their ground state (12 atoms, 3×3×3 k-mesh): 3.4 min on 16 vCPUs (AMD EPYC).", "Our DFT code, r²SCAN DFPT Γ-point phonons with their ground state (12 atoms, 3×3×3 k-mesh): 40 min on 16 vCPUs (AMD EPYC).", "pydefect, finite-size charge corrections, 20 runs: 2 to 3 s each on 4 vCPUs (AMD EPYC), summing to 43 s.", "Its runs, timed or not, include those on the perfect crystal, and the semilocal search for the defect's structures."]}}